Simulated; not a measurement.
{"formula": "K2AgCoF6", "space_group": "P-1", "property": "Bader charges", "method": {"name": "r²SCAN+U (U = 2.3 eV on Co), with Bader's analysis of the density", "program": "our DFT code", "known_error": "In our tests on over 100 crystals, our DFT code's and VASP's mean charges of an element differed by 0.01 e in the median, and by about 0.3 e at most, in perchlorates, where our DFT code's match a calculation with all the electrons."}, "notes": ["A Bader charge is not an oxidation state: in a salt it's usually smaller, and in an alloy it also counts how the atoms share the space.", "Our own script averages the atoms' charges, and gives any maximum of the density on a bond between two like atoms of a non-metal or metalloid to those atoms.", "The remaining notes are on the crystal's structure and ground state.", "The crystal's structure is within 0.1 Å of space group I4/m.", "In our tests on five chlorides and bromides, the gap in r²SCAN with a U was up to 1.5 eV too narrow. We have tested no fluoride, whose gap may be several eV too narrow.", "r²SCAN+U can choose the wrong magnetic order, or give one to a crystal that really has none.", "With a U, an order of the d orbitals can distort a crystal far more than it really does."], "values": {"mean_charges_e": {"K": 0.9, "Ag": 0.85, "Co": 1.93, "F": -0.77}, "mean_basin_volumes_Å3": {"K": 19.1, "Ag": 17.9, "Co": 7.3, "F": 14.5}}, "structure": {"cell": {"a": 5.862, "b": 5.908, "c": 6.001, "alpha": 119.31, "beta": 118.88, "gamma": 90.45}, "sites": [["K", "2i", 0.2494, 0.75, 0.4983], ["Ag", "1a", 0, 0, 0], ["Co", "1e", 0.5, 0.5, 0], ["F", "2i", 0.2205, 0.6692, 0.9981], ["F", "2i", 0.2746, 0.2708, 0.5486], ["F", "2i", 0.3382, 0.2221, 0.0032]], "relaxed_in": "r²SCAN+U (U = 2.3 eV on Co)", "starting_structure": "a calculated one from the Open Quantum Materials Database"}, "ground_state": {"method": "r²SCAN+U", "program": "our DFT code", "energy_above_hull_meV_per_atom": 2, "magnetic_order": "antiferromagnetic"}, "notes_on_the_results": {"notes": ["The remaining notes are on the crystal's structure and ground state.", "The crystal's relaxation began in space group R-3 with 10 atoms in the primitive cell, and didn't keep that symmetry."]}, "run_times": {"this_property": ["Our DFT code, r²SCAN+U single point with Bader charges (20 atoms, 140 k-points, spin-polarised): 1.8 min on 16 vCPUs (Intel Xeon)."]}}